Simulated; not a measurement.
{"formula": "MgPdCuGa", "space_group": "F-43m", "property": "optical response and colour of a metal", "method": {"name": "r²SCAN", "program": "dft", "known_error": "In our tests on 21 metals, its reflectance near 633 nm missed the measured one by 4 percentage points in the median, but by 19 to 28 in copper, TiN and AuAl₂, and in an earlier test by 38 in VN."}, "notes": ["The spectrum is that of independent particles, without local fields or spin–orbit coupling. The free electrons' damping isn't calculated, but taken as 0.1 eV. The transitions between bands are smeared by 0.1 eV, and their lifetimes, which would smooth peaks and dips, are left out.", "A reflectance is a flat surface's at normal incidence, and the colour is that of its mirror reflection in daylight. They and ε are means over polarisations. The film is free-standing and has that mean ε, and the sunlight is AM1.5G. The sphere is far smaller than the wavelength, and a value for a range is a mean over photon energy. The dip is the lowest clear local minimum from 390 to 750 nm, and its place is only rough.", "r²SCAN puts the filled d bands of Cu too high, so any transitions from them begin too low, in a true metal by some tenths of an eV.", "The lowest plasmon is taken as the first energy at which ε₁ rises through zero with an ε₂ under 2, or under 5 if that zero is sharp. The strongest peak of energy loss can lie far higher."], "values": {"unscreened_plasma_energy_of_free_electrons_eV": 8.31, "lowest_plasmon_eV": 2.33, "interband_onset_eV": null, "width_of_clear_window_above_plasmon_eV": 0.0, "reflectance_percent": {"450 nm": 38, "550 nm": 45, "633 nm": 91, "650 nm": 92}, "permittivity_at_633_nm": {"ε1": -8.9, "ε2": 1.4}, "dip_in_reflectance": {"wavelength_nm": 520, "reflectance_percent": 17}, "interband_ε2": {"0.5 eV": 37, "0.75 eV": 8.1, "1 eV": 3.1, "1.25 eV": 1.7, "1.5 eV": 1.1, "2 eV": 0.5, "3 eV": 13, "5 eV": 5.7}, "plasmonic_quality_−ε1/ε2_at_633_nm": 6.4, "colour_CIELAB": {"L*": 78, "a*": 38, "b*": 20, "C*": 43}, "sunlight_absorbed_by_an_opaque_piece_percent": 23, "daylight_through_a_10_nm_film_percent": 74, "absorption_of_a_small_sphere_in_water_um2_per_um3": {"400 to 700 nm": 29, "700 to 1350 nm": 0.94}, "mean_interband_ε2_from_800_to_2500_nm": 7.0}, "structure": {"cell": {"a": 6.132}, "sites": [["Mg", "4a", 0, 0, 0], ["Pd", "4c", 0.25, 0.25, 0.25], ["Cu", "4d", 0.75, 0.75, 0.75], ["Ga", "4b", 0.5, 0.5, 0.5]], "relaxed_in": "r²SCAN", "starting_structure": "a calculated one from the Open Quantum Materials Database"}, "ground_state": {"method": "r²SCAN", "program": "dft", "energy_above_hull_meV_per_atom": 43, "magnetic_order": "none"}, "notes_on_the_results": {"notes": ["With the transitions between bands, the lowest plasmon lies at 2.33 eV, where the mean ε₁ rises through zero and ε₂, with the free electrons' part, is 2.5. With such a loss a zero counts only if its width is under a fifth of its energy, and this one's width is 0.23 eV, which depends on the assumed damping.", "Up to 8 eV, the mean ε₂ of the transitions between bands has a local peak of 13 at 3.2 eV. It is already over 1 at 0.3 eV, the lowest energy that is looked at, so no onset is given. But it falls under 1 higher up. Counting only energies below 5 eV, it stays there longest from 1.53 eV, and that stretch ends at 2.18 eV. It is over 1 at the plasmon, so no clear window, in which it would stay under 1, opens there.", "Between 0.5 and 5 eV, a small sphere of it in water absorbs with its most prominent peak at 2.17 eV, where its cross-section for each volume is 144 μm² per μm³ and ε is −3.6 + 1.6i. The sphere's plasmon needs ε₁ near −3.5 and a small ε₂."]}, "run_times": {"this_property": ["r²SCAN single point with independent-particle optics (4 atoms, 1,024 k-points, 55 bands, k·p interpolation between the k-points): 25 s on 4 vCPUs (AMD EPYC)."]}}